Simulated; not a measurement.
{"formula": "(H3O)Na3(UO2)2(SeO3)4·H2O", "space_group": "P-1", "property": "relaxed structure and formation energy", "method": {"name": "r²SCAN+rVV10", "program": "dft", "known_error": "On compounds of Pa to Cm in our tests, with or without rVV10, it missed over 50 measured formation enthalpies by 0.07 to 0.08 eV per atom and 147 volumes by 2.2% on average. Its competing phases and elements may have used any of our builds. Put on one zero, their energies agreed within 0.13 meV per atom in nine of ten, but about one magnetic run in fifty ended in another state."}, "notes": ["The values with spin–orbit coupling rest on a further run, with no atom moved. All the others leave it out. With Pa to Cm we haven't tested the coupling's effect on the formation energy against measurement, and it can differ much between functionals and between programs.", "The hull is built from a list of measured and predicted phases of these elements, in the same method. Most of those were relaxed by a learned potential and then loosely by DFT, which in a few left the potential's cell as it was.", "In our tests the cohesive energies of Th to Cm missed by up to 1 eV per atom.", "A label such as Na1 counts that element's sites, in the structure's order.", "Our list of phases has no other structure of this formula, so none was compared.", "Uranium has no stable isotope, so this crystal is radioactive.", "Where empty 5f levels set the gap, that in r²SCAN+rVV10 can be far narrower than a hybrid functional's, and we haven't tested it against measurement.", "With spin–orbit coupling a gap in r²SCAN+rVV10 is usually too narrow, so it needn't be nearer the real one than the gap without."], "caution": "Some of these results are doubtful; see the notes after them.", "structure": {"cell": {"a": 9.598, "b": 9.7, "c": 11.309, "alpha": 84.13, "beta": 65.2, "gamma": 63.03}, "sites": [["Na", "2i", 0.0992, 0.1235, 0.4779], ["Na", "2i", 0.2437, 0.427, 0.4796], ["Na", "2i", 0.3368, 0.7192, 0.4969], ["U", "2i", 0.165, 0.3443, 0.194], ["U", "2i", 0.3633, 0.8063, 0.8052], ["H", "2i", -0.0054, 0.325, 0.0264], ["H", "2i", 0.0446, 0.6997, 0.0969], ["H", "2i", 0.0855, 0.2771, 0.6715], ["H", "2i", 0.1521, 0.1844, 0.8988], ["H", "2i", 0.2759, 0.157, 0.6318], ["Se", "2i", 0.0547, 0.0043, 0.2355], ["Se", "2i", 0.2887, 0.6098, 0.2168], ["Se", "2i", 0.2967, 0.4575, 0.7678], ["Se", "2i", 0.4857, 0.941, 0.2005], ["O", "2i", 0.0221, 0.2472, 0.9587], ["O", "2i", 0.0418, 0.377, 0.3715], ["O", "2i", 0.0624, 0.9246, 0.6074], ["O", "2i", 0.072, 0.5446, 0.8472], ["O", "2i", 0.1119, 0.6218, 0.1977], ["O", "2i", 0.0946, 0.9363, 0.8273], ["O", "2i", 0.1462, 0.1274, 0.1714], ["O", "2i", 0.1959, 0.2238, 0.5949], ["O", "2i", 0.2058, 0.6714, 0.3736], ["O", "2i", 0.2875, 0.3222, 0.02], ["O", "2i", 0.3013, 0.8305, 0.9776], ["O", "2i", 0.3267, 0.587, 0.8332], ["O", "2i", 0.3259, 0.0812, 0.7942], ["O", "2i", 0.3424, 0.4929, 0.6126], ["O", "2i", 0.3629, 0.4108, 0.2277], ["O", "2i", 0.377, 0.8995, 0.344], ["O", "2i", 0.3942, 0.1435, 0.23], ["O", "2i", 0.4424, 0.7752, 0.629]], "relaxed_in": "r²SCAN+rVV10", "before_relaxation": {"source": "a calculated one from the Materials Project", "space_group": "P-1", "cell": {"a": 9.771, "b": 9.921, "c": 11.732, "alpha": 84.09, "beta": 66.14, "gamma": 62.36}, "sites": [["Na", "2i", 0.087, 0.132, 0.4829], ["Na", "2i", 0.2367, 0.4247, 0.4864], ["Na", "2i", 0.3411, 0.72, 0.4987], ["U", "2i", 0.1581, 0.3519, 0.1976], ["U", "2i", 0.3678, 0.8083, 0.8004], ["H", "2i", 0.0005, 0.3019, 0.023], ["H", "2i", 0.0412, 0.7042, 0.1018], ["H", "2i", 0.0936, 0.2663, 0.6689], ["H", "2i", 0.1575, 0.1805, 0.8925], ["H", "2i", 0.2838, 0.1436, 0.6177], ["Se", "2i", 0.0484, 0.0149, 0.2413], ["Se", "2i", 0.2811, 0.6143, 0.223], ["Se", "2i", 0.304, 0.4612, 0.7601], ["Se", "2i", 0.4811, 0.9408, 0.2072], ["O", "2i", 0.0278, 0.2365, 0.9513], ["O", "2i", 0.0523, 0.3779, 0.3715], ["O", "2i", 0.0636, 0.9241, 0.6042], ["O", "2i", 0.0869, 0.5168, 0.8269], ["O", "2i", 0.1025, 0.6321, 0.2041], ["O", "2i", 0.105, 0.9513, 0.8118], ["O", "2i", 0.1087, 0.1578, 0.1809], ["O", "2i", 0.1968, 0.2174, 0.5903], ["O", "2i", 0.2057, 0.6633, 0.3775], ["O", "2i", 0.2671, 0.3331, 0.0277], ["O", "2i", 0.2978, 0.8377, 0.9687], ["O", "2i", 0.3005, 0.6152, 0.823], ["O", "2i", 0.3292, 0.0836, 0.7897], ["O", "2i", 0.3532, 0.4846, 0.6064], ["O", "2i", 0.3683, 0.4133, 0.216], ["O", "2i", 0.3687, 0.9138, 0.3509], ["O", "2i", 0.395, 0.1438, 0.2188], ["O", "2i", 0.4542, 0.7729, 0.6281]]}}, "values": {"formation_energy_eV_per_atom": -1.73, "energy_above_hull_meV_per_atom": 0, "cohesive_energy_eV_per_atom": 4.52, "band_gap_eV": 2.34, "gap_is_direct": true, "least_direct_gap_eV": 2.34, "density_g_per_cm3": 4.53, "volume_Å3_per_atom": 13.23, "magnetic_order": "none", "formation_energy_with_spin_orbit_eV_per_atom": -1.737, "band_gap_with_spin_orbit_eV": 2.12, "least_direct_gap_with_spin_orbit_eV": 2.12, "dimensions_of_bonding": 2, "is_polar": false, "nearest_neighbours_Å": {"H–O": 0.97, "Se–O": 1.65, "U–O": 1.79, "Na–O": 2.34}, "neighbours": {"Na1 and Na2": "7 O (6 at 2.35 to 2.58 and 1 at 2.91 to 3.11 Å) [more O from 3.30 Å]", "Na3": "6 O at 2.34 to 2.61 Å [NaO₆ octahedron, uneven bonds, angles 75 to 107°]", "U1 and U2": "7 O (2 at 1.79 to 1.82 and 5 at 2.21 to 2.52 Å, the nearest two 176 to 177° apart) [distorted UO₇ pentagonal bipyramid]", "H1, H2, H3 and H4": "1 O at 0.98 to 1.04 Å, facing 1 O at 1.50 to 1.73 Å (O–H···O 167 to 177°)", "H5": "1 O at 0.97 Å, facing 1 O at 2.07 Å (O–H···O 150°)", "Se1, Se2, Se3 and Se4": "3 O at 1.65 to 1.75 Å [SeO₃ trigonal pyramid]", "O1": "3 H (1 at 1.00, 1 at 1.02 and 1 at 1.04 Å)", "O2": "1 U at 1.82 Å and 3 Na (1 at 2.45, 1 at 2.55 and 1 at 2.91 Å)", "O3, O9 and O14": "1 Se at 1.65 to 1.66 Å and 3 Na at 2.34 to 2.61 Å", "O4": "1 H at 1.71 Å (bonded to another atom), 1 Se at 1.75 Å and 1 U at 2.26 Å", "O5 and O13": "1 H at 1.50 to 1.51 Å (bonded to another atom), 1 Se at 1.75 Å and 1 U at 2.50 to 2.52 Å", "O6, O7 and O12": "1 Se at 1.70 to 1.72 Å and 1 U at 2.21 to 2.28 Å", "O8": "2 H at 0.97 and 0.98 Å (104° apart) and 2 Na at 2.36 and 2.38 Å (Na–O–Na 106°)", "O10 and O11": "1 U at 1.79 Å", "O15": "1 Se at 1.74 Å, 2 U at 2.41 and 2.44 Å and 1 Na at 2.58 Å", "O16": "1 Se at 1.65 Å and 2 Na at 2.37 and 2.48 Å", "O17": "1 Se at 1.75 Å, 2 U at 2.35 and 2.45 Å and 1 Na at 3.11 Å", "O18": "1 U at 1.81 Å and 2 Na at 2.34 and 2.54 Å"}, "shortest_distances_of_other_pairs_Å": {"Na–Se": 3.27, "Na–Na": 3.38, "Na–U": 3.64}, "lowest_mixture_of_other_formulas": [{"formula": "NaHSeO3", "space_group": "C2/c", "share_of_atoms": 0.469, "formation_energy_eV_per_atom": -1.293, "structure_is_from": "the Materials Project"}, {"formula": "UO2(SeO3)", "space_group": "Pca2_1", "share_of_atoms": 0.328, "formation_energy_eV_per_atom": -2.236, "structure_is_by_analogy": true}, {"formula": "H2O", "space_group": "R-3", "share_of_atoms": 0.117, "formation_energy_eV_per_atom": -1.067, "structure_is_from": "the Materials Project"}, {"formula": "Na2U2O7", "space_group": "C2/m", "share_of_atoms": 0.086, "formation_energy_eV_per_atom": -3.034, "structure_is_from": "the Materials Project"}], "energy_above_that_mixture_meV_per_atom": -5}, "notes_on_the_results": {"notes": ["DFT reaches this structure both by itself and after a learned potential has taken the relaxation's first steps. No distortion of lower symmetry was looked for, except any that an order of spins or orbitals brings, so the crystal may be unstable against one.", "Through its 7 O, Na1 shares edges with 5 Na, 1 U and 1 Se, and corners with 1 U and 3 Se. Through its 7 O, Na2 shares edges with 5 Na, 2 U and 1 Se, and corners with 1 U and 1 Se. Through its 6 O, Na3 shares edges with 5 Na, and corners with 1 U and 5 Se. Through its 7 O, U1 shares edges with 2 Na, 1 U and 1 Se, and corners with 1 Na and 3 Se. Through its 7 O, U2 shares edges with 1 Na, 1 U and 1 Se, and corners with 2 Na and 3 Se. Through their 3 O, Se1 and Se3 each share corners with 3 Na and 2 U. Through its 3 O, Se2 shares edges with 1 Na and 1 U, and corners with 2 Na and 1 U. Through its 3 O, Se4 shares edges with 1 Na and 1 U, and corners with 1 Na and 1 U.", "The strongest bonds, judged by their lengths, form layers and separate H₃O groups, and the shortest contact between those is H–O at 1.50 Å. Between atoms other than H it is O–O at 2.52 Å.", "The formation energy is relative to bcc Na, α-U, H₂ molecules, trigonal Se and O₂ molecules.", "The UO₂(SeO₃) in the mixture lies 4 meV per atom below a measured form, which is in space group P2_1/m (COD 9011195).", "The relaxed crystal is itself among the listed phases, one from the Materials Project, and the Materials Project or the COD lists a sample in its space group.", "No moments survive from a start with parallel spins.", "The band gap is direct, at a point near k = (0.16, −0.24, 0.31). The conduction bands are as low at the zone-boundary point k = (0.5, 0.5, 0), to within 0.01 eV. Here k is in the reciprocal axes of the conventional cell.", "Its band edges weren't searched for again with spin–orbit coupling, so its gap with that may be too wide."]}, "run_times": {"relaxation_and_ground_state": ["The learned potential PET-OMat, first guess at the structure, which DFT may not use (64 atoms): 25 s on 4 vCPUs (AMD EPYC).", "r²SCAN+rVV10 single point, 3 runs (64 atoms): from 14 s (8 k-points) to 27 s (12 k-points, spin-polarised) on 16 vCPUs (AMD EPYC), summing to 65 s.", "r²SCAN+rVV10 relaxation, 3 runs (64 atoms): from 2.6 min (48 k-points, 2 steps) to 8.9 min (12 k-points, 18 steps) on 16 vCPUs (AMD EPYC), summing to 17 min.", "r²SCAN+rVV10 single point with band energies, 2 runs (64 atoms, 12 k-points): 39 s (bands at 31 k-points) and 57 s (bands at 69 k-points) on 16 vCPUs (AMD EPYC).", "r²SCAN+rVV10+SOC single point with band energies (64 atoms, 8 k-points, bands at 12 k-points): 63 s on 16 vCPUs (AMD EPYC).", "Together these used 5.6 vCPU-hours."]}}